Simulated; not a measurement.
{"formula": "PdAu2Bi4", "space_group": "C2/m", "property": "orbital make-up of the electronic states", "method": {"name": "r²SCAN+rVV10, with Löwdin's projections of the states", "program": "our DFT code", "known_error": "In our tests on 61 crystals, our DFT code and VASP agreed within 0.05 eV on a centre and 1 point on a share nine times in ten, but another choice of orbitals often changes a share by 10 to 60% of itself, and typically moves a centre by 0.1 eV, or by 0.3 for an early metal's d and 0.7 for a metal's p."}, "notes": ["Our DFT code projects the states on free atoms' orbitals, made orthogonal by Löwdin's method, and our own script averages over energy, so counts and shares are approximate.", "A shell's centre is the mean energy of the middle 80% of its filled states, over all its element's atoms, and its marks are the means around their 10% and 90% points. Its count includes its share of the bonds, so a formally empty shell has one too.", "Energies are from the Fermi level, and states are counted down to −12 eV, or −17 for Bi 6s and Bi 6p. A shell may have gaps between its marks, so its centre is a mean and needn't be a level. Weight in a distant band can pull a mark far out, and the centre too.", "Densities of states are of both spins, and are converged to about 5%, except beside narrow peaks and in dips. Those at the Fermi level are averaged over about 0.1 eV, so beside a steep edge they take in its tail.", "The rest of the states lies in shells that aren't named, such as most elements' outer s, or in no orbital, as between the atoms. Most metals' empty p shells aren't projected on, so their neighbours' counts and shares take in part of that weight.", "These states are calculated without spin–orbit coupling, which would split Au 5d and Bi 6p."], "values": {"filled_shells": {"Pd 4d": {"electrons_per_atom": 9.3, "centre_eV": -3.24, "lower_mark_eV": -5.1, "upper_mark_eV": -1.8}, "Au 5d": {"electrons_per_atom": 9.6, "centre_eV": -4.96, "lower_mark_eV": -5.7, "upper_mark_eV": -3.5}, "Bi 6s": {"electrons_per_atom": 1.9, "centre_eV": -11.0, "lower_mark_eV": -12.3, "upper_mark_eV": -4.9}, "Bi 6p": {"electrons_per_atom": 3.2, "centre_eV": -3.1, "lower_mark_eV": -6.1, "upper_mark_eV": -0.5}}, "states_at_the_fermi_level_per_eV_per_atom": 0.51, "mean_states_per_eV_per_atom_in_ranges_from_the_fermi_level": {"−1.5 to 0 eV": 0.47, "−0.3 to 0 eV": 0.49, "0 to 0.3 eV": 0.43, "0 to 1.5 eV": 0.43}, "shares_at_the_fermi_level_percent": {"Bi 6p": 72, "Pd 4d": 8, "Au 5d": 7, "Bi 6s": 5, "the rest": 8}, "states_at_the_fermi_level_per_eV_per_atom_of_its_element": {"Pd 4d": 0.29, "Au 5d": 0.12, "Bi 6s": 0.04, "Bi 6p": 0.64}}, "structure": {"cell": {"a": 13.263, "b": 4.356, "c": 7.462, "beta": 123.54}, "sites": [["Pd", "2a", 0, 0, 0], ["Au", "4i", 0.2579, 0, 0.2708], ["Bi", "4i", 0.1098, 0, 0.4562], ["Bi", "4i", 0.3766, 0, 0.0404]], "relaxed_in": "r²SCAN+rVV10", "starting_structure": "a calculated one from the Alexandria database"}, "ground_state": {"method": "r²SCAN+rVV10", "program": "our DFT code", "energy_above_hull_meV_per_atom": 14, "magnetic_order": "none"}, "notes_on_the_results": {"notes": ["Within 1.5 eV of the Fermi level the density of states, per eV and atom and averaged over about 0.1 eV, is highest (0.61) at the lower end of that range. Within 1.5 eV of the Fermi level it is lowest (0.38) at +0.55 eV."]}, "run_times": {"this_property": ["Our DFT code, r²SCAN+rVV10 single point with density of states (7 atoms, 10×10×10 k-mesh, 18×18×18 k-mesh for the density of states): 1.7 min on 16 vCPUs (AMD EPYC)."]}}